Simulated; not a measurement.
{"formula": "Sc6Sn2ON", "space_group": "Fm-3m", "property": "electric field gradients and quadrupole couplings", "method": {"name": "r²SCAN", "program": "dft", "known_error": "In our tests on 74 crystals, 83 quadrupole couplings of various elements lay typically 10% from the measured ones, and within 25% four times in five, though small ones can be far off."}, "notes": ["The gradients are for atoms at rest. Vzz is the tensor's principal value of largest size. A coupling is the size of eQVzz/h, for the isotope's tabulated quadrupole moment Q (Stone, IAEA, INDC(NDS)-0833, 2021).", "Spin–orbit coupling is left out, which can move the gradients at and beside Sn. In our tests it moved some heavy elements' by next to nothing, and Bi's in Bi₂Se₃ by over half."], "values": {"sites": {"Sc": {"Vzz_1e21_V_per_m2": -5.21, "asymmetry": 0.0, "Vzz_axis": "along ⟨100⟩ (along its bonds to N and O)", "isotope": "45Sc", "quadrupole_coupling_size_MHz": 27.7, "highest_NQR_line_MHz": 5.94}, "Sn": {"Vzz_1e21_V_per_m2": 0.0}, "O": {"Vzz_1e21_V_per_m2": 0.0}, "N": {"Vzz_1e21_V_per_m2": 0.0}}}, "structure": {"cell": {"a": 8.877}, "sites": [["Sc", "24e", 0.2524, 0, 0], ["Sn", "8c", 0.25, 0.25, 0.25], ["O", "4a", 0, 0, 0], ["N", "4b", 0.5, 0.5, 0.5]], "relaxed_in": "r²SCAN", "starting_structure": "a calculated one from the Alexandria database"}, "ground_state": {"method": "r²SCAN", "program": "dft", "energy_above_hull_meV_per_atom": 51, "magnetic_order": "none"}, "notes_on_the_results": {"notes": ["Among the atoms of Sc, Vzz lies along 3 different directions."]}, "run_times": {"this_property": ["r²SCAN single point with electric field gradients, 2 runs (10 atoms): 11 s (10×10×10 k-mesh) and 15 s (13×13×13 k-mesh) on 4 vCPUs (AMD EPYC)."]}}